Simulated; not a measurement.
{"formula": "FeTaNbO6", "space_group": "P4_2nm", "property": "electronic permittivity and Born charges", "method": {"name": "HSE06 perturbation theory, with the ions held, on the structure from r²SCAN+U (U = 2.5 eV on Fe), in its magnetic order and averaged over that order's domains", "program": "dft", "known_error": "In our tests of HSE06 on 15 magnetic insulators, beside four in which it gave no value or didn't finish, the electronic permittivity was typically 6% from the measured one, and no crystal's mean error was much over 10%, except in two compounds of Eu, whose values were 20 and 51% too high."}, "notes": ["The indices and the reflectance, at normal incidence, hold well below the gap and above the vibrations, and the polarisability is by Clausius and Mossotti's relation. A single permittivity is a mean over directions, and the single index and the reflectance follow from the mean electronic permittivity. The principal indices are listed lowest first, and the birefringence is their spread.", "Tensors have x along a and y in the plane of a and b, and a Born tensor is that of the atom at its site's listed position, with a row for each direction of the field. An element's sites are numbered in the structure's order.", "The values leave out spin–orbit coupling.", "The remaining notes are on the crystal's structure and ground state.", "In our tests on oxides, the gap in r²SCAN with a U missed measured ones by 0.5 eV on average, and was about as often too wide as too narrow.", "r²SCAN+U can choose the wrong magnetic order, or give one to a crystal that really has none."], "caution": "Some of these results are doubtful; see the notes after them.", "values": {"electronic_permittivity": 5.25, "refractive_index": 2.29, "principal_refractive_indices": [2.252, 2.252, 2.369], "birefringence": 0.118, "reflectance_below_the_gap": 0.154, "electronic_polarisability_Å3_per_formula_unit": 14.6, "electronic_permittivity_tensor": [[5.07, 0, 0], [0, 5.07, 0], [0, 0, 5.61]], "born_charges_e": [{"site": "Fe", "mean": 2.33, "tensor": [[2.56, -0.62, 0], [-0.62, 2.56, 0], [0, 0, 1.86]]}, {"site": "Ta", "mean": 7.54, "tensor": [[7.3, -0.87, 0], [-0.87, 7.3, 0], [0, 0, 8.02]]}, {"site": "Nb", "mean": 7.58, "tensor": [[7.29, -0.9, 0], [-0.9, 7.29, 0], [0, 0, 8.15]]}, {"site": "O1", "mean": -2.77, "tensor": [[-2.12, -0.86, 0.04], [-0.86, -2.12, 0.04], [0.06, 0.06, -4.09]]}, {"site": "O2", "mean": -3.0, "tensor": [[-3.26, -1.92, 0.84], [-1.92, -3.26, 0.84], [0.53, 0.53, -2.47]]}, {"site": "O3", "mean": -2.95, "tensor": [[-3.19, -1.86, -0.9], [-1.86, -3.19, -0.9], [-0.59, -0.59, -2.46]]}]}, "structure": {"cell": {"a": 4.773, "c": 9.19}, "sites": [["Fe", "2a", 0, 0, 0], ["Ta", "2a", 0, 0, 0.3318], ["Nb", "2a", 0, 0, 0.6706], ["O", "4c", 0.1887, 0.1887, 0.5], ["O", "4c", 0.2065, 0.2065, 0.1801], ["O", "4c", 0.2071, 0.2071, 0.821]], "relaxed_in": "r²SCAN+U (U = 2.5 eV on Fe)", "starting_structure": "a calculated one from the Alexandria database"}, "ground_state": {"method": "r²SCAN+U", "program": "dft", "energy_above_hull_meV_per_atom": 12, "magnetic_order": "antiferromagnetic"}, "notes_on_the_results": {"notes": ["The field's k-mesh was a little too coarse. So HSE06's response is corrected by half of the change that PBEsol+U shows from that mesh to a converged one, since HSE06's electronic permittivity changed by about that share in our tests. Uncorrected, the mean electronic permittivity is 5.19.", "The structure's stability wasn't tested in HSE06. In r²SCAN+U a vibration at Γ is imaginary, at 40i cm⁻¹."]}, "run_times": {"this_property": ["HSE06 single point (36 atoms, 12 k-points, spin-polarised): 21 min on 16 vCPUs (Intel Xeon).", "HSE06 DFPT permittivity and Born charges with their ground state (36 atoms, 12 k-points, spin-polarised): 1.7 h on 32 vCPUs (Intel Xeon).", "PBEsol+U single point, 2 runs (36 atoms, 24 k-points, spin-polarised): 28 to 29 s each on 4 vCPUs (AMD EPYC).", "PBEsol+U single point (36 atoms, 90 k-points, spin-polarised): 36 s on 16 vCPUs (Intel Xeon).", "PBEsol+U search for the lowest filling of the orbitals (36 atoms, 12 k-points, spin-polarised, light settings): 2.6 min on 4 vCPUs (AMD EPYC).", "PBEsol+U single point with band energies, 3 runs (36 atoms, 90 k-points, spin-polarised): from 21 s (bands at 10 k-points) to 3.1 min (bands at 75 k-points) on 16 vCPUs, summing to 3.9 min.", "PBEsol+U DFPT permittivity and Born charges with their ground state (36 atoms, 12 k-points, spin-polarised): 5.2 min on 16 vCPUs (Intel Xeon).", "PBEsol+U DFPT permittivity and Born charges with their ground state (36 atoms, 32 k-points, 160-point k-mesh for the field's response in a reduced basis, spin-polarised): 18 min on 32 vCPUs (Intel Xeon).", "Together these used 73 vCPU-hours."]}}